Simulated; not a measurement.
{"formula": "CsTi(C2O4)2·5H2O", "space_group": "P2_1/m", "property": "infrared spectrum", "method": {"name": "r²SCAN+U+rVV10 (U = 1.4 eV on Ti), from the harmonic vibrations at Γ and the Born charges, with those charges from Berry phases, and with the electronic permittivity in HSE06", "program": "dft", "known_error": "In our tests of r²SCAN on 200 measured infrared and Raman lines of 41 crystals, half of the frequencies were within 1.6% and nine in ten within 7%, soft ones worst, but no intensity was compared with a measurement; none of those tests was on a magnet."}, "notes": ["In our tests HSE06's electronic permittivity was 5% below the measured one in MnO, and 7 to 25% below PBEsol+U's in four oxides.", "By symmetry, the optical modes are 46Ag + 41Bg, seen in Raman spectra alone; and 40Au + 44Bu, seen in infrared spectra alone.", "Only a few kinds of bond are examined in naming a mode's motion, so it may also stretch others.", "The lines are at their harmonic, transverse frequencies. Stability away from Γ wasn't calculated. Intensities are areas, averaged over directions and for a mole of the formula as it's written. A relative one has the largest as 100, and is null where symmetry forbids the line. Brackets give the direction of the field that is absorbed. Only the main shares of the kinetic energy are given.", "Harmonic stretches of bonds to H lie several per cent above the real ones.", "The remaining notes are on the crystal's structure and ground state.", "r²SCAN+U+rVV10 can choose the wrong magnetic order, or give one to a crystal that really has none.", "A U can give moments to a compound with one d electron that really has none, as it does the metal SrVO₃, and VO₂, whose ions really pair."], "caution": "Some of these results are doubtful; see the notes after them.", "values": {"infrared_active_lines": 84, "strongest_line_cm-1": 3284, "its_intensity_km_per_mol": 4421, "total_intensity_km_per_mol": 31030, "highest_polar_longitudinal_frequency_cm-1": 3642, "lines": [{"frequency_cm-1": 42, "symmetry": "Ag", "relative_intensity": null, "raman_active": true, "kinetic_energy": "Cs 76%, O 18%"}, {"frequency_cm-1": 45, "symmetry": "Bg", "relative_intensity": null, "raman_active": true, "kinetic_energy": "Cs 80%"}, {"frequency_cm-1": 47, "symmetry": "Au (∥ b)", "relative_intensity": 0, "raman_active": false, "kinetic_energy": "O 67%, C 17%", "motion": "shifts C₂O₄ groups"}, {"frequency_cm-1": 63, "symmetry": "Bu (⊥ b)", "relative_intensity": 0, "raman_active": false, "kinetic_energy": "Cs 61%, O 29%"}, {"frequency_cm-1": 64, "symmetry": "Ag", "relative_intensity": null, "raman_active": true, "kinetic_energy": "Cs 88%"}, {"frequency_cm-1": 65, "symmetry": "Au (∥ b)", "relative_intensity": 0, "raman_active": false, "kinetic_energy": "Cs 54%, O 32%"}, {"frequency_cm-1": 74, "symmetry": "Bg", "relative_intensity": null, "raman_active": true, "kinetic_energy": "O 78%"}, {"frequency_cm-1": 83, "symmetry": "Ag", "relative_intensity": null, "raman_active": true, "kinetic_energy": "O 65%, Ti 17%"}, {"frequency_cm-1": 84, "symmetry": "Bu (⊥ b)", "relative_intensity": 0, "raman_active": false, "kinetic_energy": "Cs 59%, O 31%"}, {"frequency_cm-1": 86, "symmetry": "Ag", "relative_intensity": null, "raman_active": true, "kinetic_energy": "O 70%"}, {"frequency_cm-1": 91, "symmetry": "Bg", "relative_intensity": null, "raman_active": true, "kinetic_energy": "O 83%", "motion": "shifts H₂O groups"}, {"frequency_cm-1": 100, "symmetry": "Bu (⊥ b)", "relative_intensity": 0, "raman_active": false, "kinetic_energy": "O 71%"}, {"frequency_cm-1": 102, "symmetry": "Au (∥ b)", "relative_intensity": 0, "raman_active": false, "kinetic_energy": "O 79%, C 17%", "motion": "shifts C₂O₄ groups"}, {"frequency_cm-1": 103, "symmetry": "Au (∥ b)", "relative_intensity": 0, "raman_active": false, "kinetic_energy": "O 88%", "motion": "turns C₂O₄ groups"}, {"frequency_cm-1": 104, "symmetry": "Bu (⊥ b)", "relative_intensity": 0, "raman_active": false, "kinetic_energy": "O 83%", "motion": "turns C₂O₄ groups"}, {"frequency_cm-1": 105, "symmetry": "Bg", "relative_intensity": null, "raman_active": true, "kinetic_energy": "O 72%"}, {"frequency_cm-1": 115, "symmetry": "Au (∥ b)", "relative_intensity": 0, "raman_active": false, "kinetic_energy": "O 87%", "motion": "shifts H₂O groups"}, {"frequency_cm-1": 118, "symmetry": "Ag", "relative_intensity": null, "raman_active": true, "kinetic_energy": "O 82%", "motion": "shifts H₂O groups"}, {"frequency_cm-1": 122, "symmetry": "Ag", "relative_intensity": null, "raman_active": true, "kinetic_energy": "O 68%"}, {"frequency_cm-1": 124, "symmetry": "Bg", "relative_intensity": null, "raman_active": true, "kinetic_energy": "O 75%"}, {"frequency_cm-1": 132, "symmetry": "Bu (⊥ b)", "relative_intensity": 0, "raman_active": false, "kinetic_energy": "O 92%", "motion": "shifts H₂O groups"}, {"frequency_cm-1": 138, "symmetry": "Ag", "relative_intensity": null, "raman_active": true, "kinetic_energy": "O 73%, Ti 16%"}, {"frequency_cm-1": 139, "symmetry": "Bg", "relative_intensity": null, "raman_active": true, "kinetic_energy": "O 85%"}, {"frequency_cm-1": 140, "symmetry": "Au (∥ b)", "relative_intensity": 0, "raman_active": false, "kinetic_energy": "O 95%"}, {"frequency_cm-1": 142, "symmetry": "Ag", "relative_intensity": null, "raman_active": true, "kinetic_energy": "O 91%"}, {"frequency_cm-1": 144, "symmetry": "Bu (⊥ b)", "relative_intensity": 0, "raman_active": false, "kinetic_energy": "O 93%", "motion": "bends C₂O₄ groups"}, {"frequency_cm-1": 155, "symmetry": "Ag", "relative_intensity": null, "raman_active": true, "kinetic_energy": "O 95%", "motion": "shifts H₂O groups"}, {"frequency_cm-1": 156, "symmetry": "Bu (⊥ b)", "relative_intensity": 0, "raman_active": false, "kinetic_energy": "O 89%", "motion": "shifts H₂O groups"}, {"frequency_cm-1": 159, "symmetry": "Bg", "relative_intensity": null, "raman_active": true, "kinetic_energy": "O 90%"}, {"frequency_cm-1": 169, "symmetry": "Bg", "relative_intensity": null, "raman_active": true, "kinetic_energy": "O 87%", "motion": "shifts H₂O groups"}, {"frequency_cm-1": 170, "symmetry": "Bu (⊥ b)", "relative_intensity": 0, "raman_active": false, "kinetic_energy": "O 84%", "motion": "shifts H₂O groups"}, {"frequency_cm-1": 170, "symmetry": "Ag", "relative_intensity": null, "raman_active": true, "kinetic_energy": "O 88%"}, {"frequency_cm-1": 175, "symmetry": "Au (∥ b)", "relative_intensity": 0, "raman_active": false, "kinetic_energy": "O 94%"}, {"frequency_cm-1": 180, "symmetry": "Bg", "relative_intensity": null, "raman_active": true, "kinetic_energy": "O 93%"}, {"frequency_cm-1": 190, "symmetry": "Bu (⊥ b)", "relative_intensity": 0, "raman_active": false, "kinetic_energy": "O 78%", "motion": "shifts H₂O groups"}, {"frequency_cm-1": 193, "symmetry": "Au (∥ b)", "relative_intensity": 0, "raman_active": false, "kinetic_energy": "O 91%", "motion": "shifts H₂O groups"}, {"frequency_cm-1": 194, "symmetry": "Ag", "relative_intensity": null, "raman_active": true, "kinetic_energy": "O 86%", "motion": "shifts H₂O groups"}, {"frequency_cm-1": 203, "symmetry": "Au (∥ b)", "relative_intensity": 0, "raman_active": false, "kinetic_energy": "O 86%", "motion": "turns C₂O₄ groups"}, {"frequency_cm-1": 203, "symmetry": "Ag", "relative_intensity": null, "raman_active": true, "kinetic_energy": "O 80%"}, {"frequency_cm-1": 208, "symmetry": "Bu (⊥ b)", "relative_intensity": 1, "raman_active": false, "kinetic_energy": "O 80%", "motion": "shifts H₂O groups"}, {"frequency_cm-1": 208, "symmetry": "Bg", "relative_intensity": null, "raman_active": true, "kinetic_energy": "O 85%", "motion": "shifts H₂O groups"}, {"frequency_cm-1": 215, "symmetry": "Au (∥ b)", "relative_intensity": 0, "raman_active": false, "kinetic_energy": "O 85%", "motion": "shifts H₂O groups"}, {"frequency_cm-1": 217, "symmetry": "Ag", "relative_intensity": null, "raman_active": true, "kinetic_energy": "O 84%"}, {"frequency_cm-1": 222, "symmetry": "Bu (⊥ b)", "relative_intensity": 0, "raman_active": false, "kinetic_energy": "O 91%", "motion": "shifts H₂O groups"}, {"frequency_cm-1": 223, "symmetry": "Bg", "relative_intensity": null, "raman_active": true, "kinetic_energy": "O 89%", "motion": "turns C₂O₄ groups"}, {"frequency_cm-1": 228, "symmetry": "Ag", "relative_intensity": null, "raman_active": true, "kinetic_energy": "O 81%"}, {"frequency_cm-1": 236, "symmetry": "Bu (⊥ b)", "relative_intensity": 0, "raman_active": false, "kinetic_energy": "O 81%"}, {"frequency_cm-1": 249, "symmetry": "Ag", "relative_intensity": null, "raman_active": true, "kinetic_energy": "O 81%", "motion": "shifts H₂O groups"}, {"frequency_cm-1": 253, "symmetry": "Bu (⊥ b)", "relative_intensity": 3, "raman_active": false, "kinetic_energy": "O 69%"}, {"frequency_cm-1": 259, "symmetry": "Ag", "relative_intensity": null, "raman_active": true, "kinetic_energy": "O 79%"}, {"frequency_cm-1": 261, "symmetry": "Bu (⊥ b)", "relative_intensity": 0, "raman_active": false, "kinetic_energy": "O 81%"}, {"frequency_cm-1": 272, "symmetry": "Au (∥ b)", "relative_intensity": 6, "raman_active": false, "kinetic_energy": "O 82%", "motion": "shifts H₂O groups"}, {"frequency_cm-1": 274, "symmetry": "Bg", "relative_intensity": null, "raman_active": true, "kinetic_energy": "O 83%", "motion": "shifts H₂O groups"}, {"frequency_cm-1": 296, "symmetry": "Bg", "relative_intensity": null, "raman_active": true, "kinetic_energy": "O 85%", "motion": "shifts H₂O groups"}, {"frequency_cm-1": 300, "symmetry": "Au (∥ b)", "relative_intensity": 2, "raman_active": false, "kinetic_energy": "O 88%", "motion": "shifts H₂O groups"}, {"frequency_cm-1": 301, "symmetry": "Ag", "relative_intensity": null, "raman_active": true, "kinetic_energy": "O 65%, Ti 26%", "motion": "stretches Ti–O"}, {"frequency_cm-1": 313, "symmetry": "Bu (⊥ b)", "relative_intensity": 5, "raman_active": false, "kinetic_energy": "O 58%, Ti 27%"}, {"frequency_cm-1": 322, "symmetry": "Au (∥ b)", "relative_intensity": 12, "raman_active": false, "kinetic_energy": "O 56%, Ti 38%", "motion": "stretches Ti–O"}, {"frequency_cm-1": 343, "symmetry": "Bg", "relative_intensity": null, "raman_active": true, "kinetic_energy": "O 84%", "motion": "shifts H₂O groups"}, {"frequency_cm-1": 353, "symmetry": "Au (∥ b)", "relative_intensity": 0, "raman_active": false, "kinetic_energy": "O 52%, Ti 37%", "motion": "shifts H₂O groups"}, {"frequency_cm-1": 356, "symmetry": "Bg", "relative_intensity": null, "raman_active": true, "kinetic_energy": "Ti 66%, O 29%", "motion": "stretches Ti–O"}, {"frequency_cm-1": 381, "symmetry": "Ag", "relative_intensity": null, "raman_active": true, "kinetic_energy": "O 86%", "motion": "bends C₂O₄ groups"}, {"frequency_cm-1": 383, "symmetry": "Bu (⊥ b)", "relative_intensity": 0, "raman_active": false, "kinetic_energy": "O 87%", "motion": "bends C₂O₄ groups"}, {"frequency_cm-1": 385, "symmetry": "Bg", "relative_intensity": null, "raman_active": true, "kinetic_energy": "O 85%", "motion": "bends C₂O₄ groups"}, {"frequency_cm-1": 394, "symmetry": "Au (∥ b)", "relative_intensity": 2, "raman_active": false, "kinetic_energy": "O 85%", "motion": "bends C₂O₄ groups"}, {"frequency_cm-1": 412, "symmetry": "Bu (⊥ b)", "relative_intensity": 0, "raman_active": false, "kinetic_energy": "O 89%", "motion": "shifts H₂O groups"}, {"frequency_cm-1": 423, "symmetry": "Ag", "relative_intensity": null, "raman_active": true, "kinetic_energy": "O 87%", "motion": "shifts H₂O groups"}, {"frequency_cm-1": 455, "symmetry": "Au (∥ b)", "relative_intensity": 0, "raman_active": false, "kinetic_energy": "H 57%, C 26%, O 16%", "motion": "turns H₂O groups"}, {"frequency_cm-1": 457, "symmetry": "Bu (⊥ b)", "relative_intensity": 8, "raman_active": false, "kinetic_energy": "H 56%, C 26%, O 17%", "motion": "turns H₂O groups"}, {"frequency_cm-1": 466, "symmetry": "Ag", "relative_intensity": null, "raman_active": true, "kinetic_energy": "O 51%, Ti 36%", "motion": "stretches Ti–O"}, {"frequency_cm-1": 470, "symmetry": "Bu (⊥ b)", "relative_intensity": 5, "raman_active": false, "kinetic_energy": "O 56%, Ti 33%", "motion": "shifts H₂O groups"}, {"frequency_cm-1": 490, "symmetry": "Bu (⊥ b)", "relative_intensity": 5, "raman_active": false, "kinetic_energy": "O 47%, C 24%, H 18%"}, {"frequency_cm-1": 495, "symmetry": "Au (∥ b)", "relative_intensity": 0, "raman_active": false, "kinetic_energy": "C 45%, H 36%, O 19%", "motion": "bends C₂O₄ groups"}, {"frequency_cm-1": 495, "symmetry": "Ag", "relative_intensity": null, "raman_active": true, "kinetic_energy": "C 61%, O 34%", "motion": "bends C₂O₄ groups"}, {"frequency_cm-1": 496, "symmetry": "Bg", "relative_intensity": null, "raman_active": true, "kinetic_energy": "C 70%, O 27%", "motion": "bends C₂O₄ groups"}, {"frequency_cm-1": 504, "symmetry": "Ag", "relative_intensity": null, "raman_active": true, "kinetic_energy": "O 66%", "motion": "stretches Ti–O"}, {"frequency_cm-1": 507, "symmetry": "Bu (⊥ b)", "relative_intensity": 2, "raman_active": false, "kinetic_energy": "O 50%, H 25%, C 20%"}, {"frequency_cm-1": 509, "symmetry": "Bg", "relative_intensity": null, "raman_active": true, "kinetic_energy": "H 89%", "motion": "turns H₂O groups"}, {"frequency_cm-1": 519, "symmetry": "Au (∥ b)", "relative_intensity": 2, "raman_active": false, "kinetic_energy": "O 90%", "motion": "bends C₂O₄ groups"}, {"frequency_cm-1": 524, "symmetry": "Ag", "relative_intensity": null, "raman_active": true, "kinetic_energy": "H 79%, O 16%", "motion": "turns H₂O groups"}, {"frequency_cm-1": 524, "symmetry": "Bg", "relative_intensity": null, "raman_active": true, "kinetic_energy": "O 89%", "motion": "bends C₂O₄ groups"}, {"frequency_cm-1": 540, "symmetry": "Bu (⊥ b)", "relative_intensity": 0, "raman_active": false, "kinetic_energy": "O 87%", "motion": "bends C₂O₄ groups"}, {"frequency_cm-1": 541, "symmetry": "Ag", "relative_intensity": null, "raman_active": true, "kinetic_energy": "O 85%", "motion": "bends C₂O₄ groups"}, {"frequency_cm-1": 600, "symmetry": "Au (∥ b)", "relative_intensity": 2, "raman_active": false, "kinetic_energy": "O 66%, H 21%", "motion": "bends C₂O₄ groups"}, {"frequency_cm-1": 602, "symmetry": "Bg", "relative_intensity": null, "raman_active": true, "kinetic_energy": "O 67%, H 18%, C 15%", "motion": "bends C₂O₄ groups"}, {"frequency_cm-1": 623, "symmetry": "Bu (⊥ b)", "relative_intensity": 0, "raman_active": false, "kinetic_energy": "O 65%, H 20%", "motion": "bends C₂O₄ groups"}, {"frequency_cm-1": 625, "symmetry": "Ag", "relative_intensity": null, "raman_active": true, "kinetic_energy": "O 77%, C 16%", "motion": "bends C₂O₄ groups"}, {"frequency_cm-1": 629, "symmetry": "Bg", "relative_intensity": null, "raman_active": true, "kinetic_energy": "H 82%", "motion": "turns H₂O groups"}, {"frequency_cm-1": 631, "symmetry": "Ag", "relative_intensity": null, "raman_active": true, "kinetic_energy": "H 88%", "motion": "turns H₂O groups"}, {"frequency_cm-1": 632, "symmetry": "Au (∥ b)", "relative_intensity": 3, "raman_active": false, "kinetic_energy": "H 88%", "motion": "turns H₂O groups"}, {"frequency_cm-1": 642, "symmetry": "Bu (⊥ b)", "relative_intensity": 0, "raman_active": false, "kinetic_energy": "H 75%, O 20%", "motion": "turns H₂O groups"}, {"frequency_cm-1": 663, "symmetry": "Au (∥ b)", "relative_intensity": 4, "raman_active": false, "kinetic_energy": "H 76%, O 19%", "motion": "turns H₂O groups"}, {"frequency_cm-1": 667, "symmetry": "Bg", "relative_intensity": null, "raman_active": true, "kinetic_energy": "H 82%", "motion": "turns H₂O groups"}, {"frequency_cm-1": 720, "symmetry": "Bg", "relative_intensity": null, "raman_active": true, "kinetic_energy": "H 91%", "motion": "turns H₂O groups"}, {"frequency_cm-1": 720, "symmetry": "Au (∥ b)", "relative_intensity": 2, "raman_active": false, "kinetic_energy": "H 91%", "motion": "turns H₂O groups"}, {"frequency_cm-1": 728, "symmetry": "Bu (⊥ b)", "relative_intensity": 5, "raman_active": false, "kinetic_energy": "H 78%, O 16%", "motion": "turns H₂O groups"}, {"frequency_cm-1": 728, "symmetry": "Ag", "relative_intensity": null, "raman_active": true, "kinetic_energy": "H 79%", "motion": "turns H₂O groups"}, {"frequency_cm-1": 739, "symmetry": "Bg", "relative_intensity": null, "raman_active": true, "kinetic_energy": "H 94%", "motion": "turns H₂O groups"}, {"frequency_cm-1": 749, "symmetry": "Au (∥ b)", "relative_intensity": 0, "raman_active": false, "kinetic_energy": "H 83%", "motion": "turns H₂O groups"}, {"frequency_cm-1": 766, "symmetry": "Ag", "relative_intensity": null, "raman_active": true, "kinetic_energy": "H 92%", "motion": "turns H₂O groups"}, {"frequency_cm-1": 774, "symmetry": "Bu (⊥ b)", "relative_intensity": 3, "raman_active": false, "kinetic_energy": "H 92%", "motion": "turns H₂O groups"}, {"frequency_cm-1": 798, "symmetry": "Au (∥ b)", "relative_intensity": 2, "raman_active": false, "kinetic_energy": "O 61%, C 23%, H 16%", "motion": "bends C₂O₄ groups"}, {"frequency_cm-1": 803, "symmetry": "Bu (⊥ b)", "relative_intensity": 9, "raman_active": false, "kinetic_energy": "O 64%, C 22%", "motion": "bends C₂O₄ groups"}, {"frequency_cm-1": 804, "symmetry": "Bg", "relative_intensity": null, "raman_active": true, "kinetic_energy": "O 66%, C 23%", "motion": "bends C₂O₄ groups"}, {"frequency_cm-1": 807, "symmetry": "Ag", "relative_intensity": null, "raman_active": true, "kinetic_energy": "O 64%, C 22%", "motion": "bends C₂O₄ groups"}, {"frequency_cm-1": 841, "symmetry": "Bg", "relative_intensity": null, "raman_active": true, "kinetic_energy": "H 86%", "motion": "turns H₂O groups"}, {"frequency_cm-1": 841, "symmetry": "Au (∥ b)", "relative_intensity": 0, "raman_active": false, "kinetic_energy": "H 88%", "motion": "turns H₂O groups"}, {"frequency_cm-1": 850, "symmetry": "Au (∥ b)", "relative_intensity": 0, "raman_active": false, "kinetic_energy": "C 78%", "motion": "bends C₂O₄ groups"}, {"frequency_cm-1": 850, "symmetry": "Bu (⊥ b)", "relative_intensity": 0, "raman_active": false, "kinetic_energy": "C 88%", "motion": "bends C₂O₄ groups"}, {"frequency_cm-1": 853, "symmetry": "Ag", "relative_intensity": null, "raman_active": true, "kinetic_energy": "C 87%", "motion": "bends C₂O₄ groups"}, {"frequency_cm-1": 854, "symmetry": "Bg", "relative_intensity": null, "raman_active": true, "kinetic_energy": "C 77%", "motion": "bends C₂O₄ groups"}, {"frequency_cm-1": 871, "symmetry": "Au (∥ b)", "relative_intensity": 5, "raman_active": false, "kinetic_energy": "H 92%", "motion": "turns H₂O groups"}, {"frequency_cm-1": 876, "symmetry": "Bg", "relative_intensity": null, "raman_active": true, "kinetic_energy": "H 94%", "motion": "turns H₂O groups"}, {"frequency_cm-1": 882, "symmetry": "Ag", "relative_intensity": null, "raman_active": true, "kinetic_energy": "H 94%", "motion": "turns H₂O groups"}, {"frequency_cm-1": 887, "symmetry": "Bu (⊥ b)", "relative_intensity": 13, "raman_active": false, "kinetic_energy": "H 95%", "motion": "turns H₂O groups"}, {"frequency_cm-1": 928, "symmetry": "Au (∥ b)", "relative_intensity": 0, "raman_active": false, "kinetic_energy": "O 72%, C 24%", "motion": "stretches C–C"}, {"frequency_cm-1": 928, "symmetry": "Bu (⊥ b)", "relative_intensity": 0, "raman_active": false, "kinetic_energy": "O 68%, C 24%", "motion": "stretches C–C"}, {"frequency_cm-1": 929, "symmetry": "Bg", "relative_intensity": null, "raman_active": true, "kinetic_energy": "O 72%, C 24%", "motion": "stretches C–C"}, {"frequency_cm-1": 931, "symmetry": "Ag", "relative_intensity": null, "raman_active": true, "kinetic_energy": "O 69%, C 25%", "motion": "stretches C–C"}, {"frequency_cm-1": 956, "symmetry": "Au (∥ b)", "relative_intensity": 4, "raman_active": false, "kinetic_energy": "H 95%", "motion": "turns H₂O groups"}, {"frequency_cm-1": 959, "symmetry": "Bg", "relative_intensity": null, "raman_active": true, "kinetic_energy": "H 96%", "motion": "turns H₂O groups"}, {"frequency_cm-1": 969, "symmetry": "Ag", "relative_intensity": null, "raman_active": true, "kinetic_energy": "H 91%", "motion": "turns H₂O groups"}, {"frequency_cm-1": 970, "symmetry": "Bu (⊥ b)", "relative_intensity": 2, "raman_active": false, "kinetic_energy": "H 88%", "motion": "turns H₂O groups"}, {"frequency_cm-1": 1023, "symmetry": "Bg", "relative_intensity": null, "raman_active": true, "kinetic_energy": "H 97%", "motion": "turns H₂O groups"}, {"frequency_cm-1": 1026, "symmetry": "Au (∥ b)", "relative_intensity": 0, "raman_active": false, "kinetic_energy": "H 97%", "motion": "turns H₂O groups"}, {"frequency_cm-1": 1333, "symmetry": "Au (∥ b)", "relative_intensity": 0, "raman_active": false, "kinetic_energy": "O 54%, C 45%", "motion": "stretches C–O symmetrically"}, {"frequency_cm-1": 1338, "symmetry": "Bg", "relative_intensity": null, "raman_active": true, "kinetic_energy": "O 54%, C 46%", "motion": "stretches C–O symmetrically"}, {"frequency_cm-1": 1341, "symmetry": "Bu (⊥ b)", "relative_intensity": 16, "raman_active": false, "kinetic_energy": "O 55%, C 45%", "motion": "stretches C–O symmetrically"}, {"frequency_cm-1": 1347, "symmetry": "Ag", "relative_intensity": null, "raman_active": true, "kinetic_energy": "O 54%, C 46%", "motion": "stretches C–O symmetrically"}, {"frequency_cm-1": 1454, "symmetry": "Bg", "relative_intensity": null, "raman_active": true, "kinetic_energy": "C 66%, O 34%", "motion": "stretches C–O"}, {"frequency_cm-1": 1455, "symmetry": "Ag", "relative_intensity": null, "raman_active": true, "kinetic_energy": "C 64%, O 35%", "motion": "stretches C–O"}, {"frequency_cm-1": 1455, "symmetry": "Au (∥ b)", "relative_intensity": 9, "raman_active": false, "kinetic_energy": "C 66%, O 34%", "motion": "stretches C–O"}, {"frequency_cm-1": 1461, "symmetry": "Bu (⊥ b)", "relative_intensity": 0, "raman_active": false, "kinetic_energy": "C 65%, O 35%", "motion": "stretches C–O symmetrically"}, {"frequency_cm-1": 1563, "symmetry": "Bu (⊥ b)", "relative_intensity": 2, "raman_active": false, "kinetic_energy": "H 92%", "motion": "bends H₂O groups"}, {"frequency_cm-1": 1566, "symmetry": "Ag", "relative_intensity": null, "raman_active": true, "kinetic_energy": "H 91%", "motion": "bends H₂O groups"}, {"frequency_cm-1": 1599, "symmetry": "Ag", "relative_intensity": null, "raman_active": true, "kinetic_energy": "H 51%, C 33%, O 15%"}, {"frequency_cm-1": 1609, "symmetry": "Bg", "relative_intensity": null, "raman_active": true, "kinetic_energy": "C 43%, H 39%, O 18%", "motion": "stretches C–O antisymmetrically"}, {"frequency_cm-1": 1618, "symmetry": "Au (∥ b)", "relative_intensity": 15, "raman_active": false, "kinetic_energy": "C 58%, O 21%, H 21%", "motion": "stretches C–O antisymmetrically"}, {"frequency_cm-1": 1619, "symmetry": "Bu (⊥ b)", "relative_intensity": 3, "raman_active": false, "kinetic_energy": "H 66%, C 23%", "motion": "bends H₂O groups"}, {"frequency_cm-1": 1624, "symmetry": "Ag", "relative_intensity": null, "raman_active": true, "kinetic_energy": "H 59%, C 26%", "motion": "bends H₂O groups"}, {"frequency_cm-1": 1632, "symmetry": "Ag", "relative_intensity": null, "raman_active": true, "kinetic_energy": "H 85%", "motion": "bends H₂O groups"}, {"frequency_cm-1": 1633, "symmetry": "Bg", "relative_intensity": null, "raman_active": true, "kinetic_energy": "H 54%, C 31%", "motion": "bends H₂O groups"}, {"frequency_cm-1": 1636, "symmetry": "Au (∥ b)", "relative_intensity": 20, "raman_active": false, "kinetic_energy": "H 70%, C 18%", "motion": "bends H₂O groups"}, {"frequency_cm-1": 1645, "symmetry": "Bu (⊥ b)", "relative_intensity": 4, "raman_active": false, "kinetic_energy": "H 93%", "motion": "bends H₂O groups"}, {"frequency_cm-1": 1656, "symmetry": "Bg", "relative_intensity": null, "raman_active": true, "kinetic_energy": "C 70%, O 29%", "motion": "stretches C–O antisymmetrically"}, {"frequency_cm-1": 1658, "symmetry": "Bu (⊥ b)", "relative_intensity": 18, "raman_active": false, "kinetic_energy": "H 70%, C 18%", "motion": "bends H₂O groups"}, {"frequency_cm-1": 1660, "symmetry": "Au (∥ b)", "relative_intensity": 87, "raman_active": false, "kinetic_energy": "C 68%, O 29%", "motion": "stretches C–O antisymmetrically"}, {"frequency_cm-1": 1662, "symmetry": "Ag", "relative_intensity": null, "raman_active": true, "kinetic_energy": "H 44%, C 38%, O 18%"}, {"frequency_cm-1": 1684, "symmetry": "Bu (⊥ b)", "relative_intensity": 2, "raman_active": false, "kinetic_energy": "H 49%, C 34%, O 17%"}, {"frequency_cm-1": 1721, "symmetry": "Ag", "relative_intensity": null, "raman_active": true, "kinetic_energy": "H 42%, C 38%, O 20%"}, {"frequency_cm-1": 1746, "symmetry": "Bu (⊥ b)", "relative_intensity": 6, "raman_active": false, "kinetic_energy": "C 65%, O 32%", "motion": "stretches C–O antisymmetrically"}, {"frequency_cm-1": 3163, "symmetry": "Ag", "relative_intensity": null, "raman_active": true, "kinetic_energy": "H 96%", "motion": "stretches O–H symmetrically"}, {"frequency_cm-1": 3168, "symmetry": "Bu (⊥ b)", "relative_intensity": 40, "raman_active": false, "kinetic_energy": "H 96%", "motion": "stretches O–H symmetrically"}, {"frequency_cm-1": 3181, "symmetry": "Au (∥ b)", "relative_intensity": 47, "raman_active": false, "kinetic_energy": "H 91%", "motion": "stretches O–H antisymmetrically"}, {"frequency_cm-1": 3183, "symmetry": "Bg", "relative_intensity": null, "raman_active": true, "kinetic_energy": "H 91%", "motion": "stretches O–H antisymmetrically"}, {"frequency_cm-1": 3204, "symmetry": "Au (∥ b)", "relative_intensity": 65, "raman_active": false, "kinetic_energy": "H 91%", "motion": "stretches O–H antisymmetrically"}, {"frequency_cm-1": 3221, "symmetry": "Bg", "relative_intensity": null, "raman_active": true, "kinetic_energy": "H 91%", "motion": "stretches O–H antisymmetrically"}, {"frequency_cm-1": 3223, "symmetry": "Ag", "relative_intensity": null, "raman_active": true, "kinetic_energy": "H 96%", "motion": "stretches O–H symmetrically"}, {"frequency_cm-1": 3232, "symmetry": "Bu (⊥ b)", "relative_intensity": 55, "raman_active": false, "kinetic_energy": "H 96%", "motion": "stretches O–H symmetrically"}, {"frequency_cm-1": 3268, "symmetry": "Ag", "relative_intensity": null, "raman_active": true, "kinetic_energy": "H 96%", "motion": "stretches O–H symmetrically"}, {"frequency_cm-1": 3284, "symmetry": "Au (∥ b)", "relative_intensity": 100, "raman_active": false, "kinetic_energy": "H 91%", "motion": "stretches O–H antisymmetrically"}, {"frequency_cm-1": 3290, "symmetry": "Bu (⊥ b)", "relative_intensity": 11, "raman_active": false, "kinetic_energy": "H 96%", "motion": "stretches O–H symmetrically"}, {"frequency_cm-1": 3311, "symmetry": "Bg", "relative_intensity": null, "raman_active": true, "kinetic_energy": "H 91%", "motion": "stretches O–H antisymmetrically"}, {"frequency_cm-1": 3471, "symmetry": "Au (∥ b)", "relative_intensity": 1, "raman_active": false, "kinetic_energy": "H 95%", "motion": "stretches O–H"}, {"frequency_cm-1": 3471, "symmetry": "Bu (⊥ b)", "relative_intensity": 45, "raman_active": false, "kinetic_energy": "H 95%", "motion": "stretches O–H"}, {"frequency_cm-1": 3472, "symmetry": "Ag", "relative_intensity": null, "raman_active": true, "kinetic_energy": "H 95%", "motion": "stretches O–H"}, {"frequency_cm-1": 3474, "symmetry": "Bg", "relative_intensity": null, "raman_active": true, "kinetic_energy": "H 95%", "motion": "stretches O–H"}, {"frequency_cm-1": 3618, "symmetry": "Au (∥ b)", "relative_intensity": 1, "raman_active": false, "kinetic_energy": "H 94%", "motion": "stretches O–H"}, {"frequency_cm-1": 3620, "symmetry": "Bg", "relative_intensity": null, "raman_active": true, "kinetic_energy": "H 94%", "motion": "stretches O–H"}, {"frequency_cm-1": 3620, "symmetry": "Ag", "relative_intensity": null, "raman_active": true, "kinetic_energy": "H 94%", "motion": "stretches O–H"}, {"frequency_cm-1": 3621, "symmetry": "Bu (⊥ b)", "relative_intensity": 39, "raman_active": false, "kinetic_energy": "H 94%", "motion": "stretches O–H"}]}, "structure": {"cell": {"a": 6.222, "b": 11.469, "c": 7.958, "beta": 97.79}, "sites": [["Cs", "2e", 0.0597, 0.25, 0.2168], ["Ti", "2e", 0.3398, 0.25, 0.724], ["H", "4f", 0.0639, 0.678, 0.3724], ["H", "4f", 0.1898, 0.5308, 0.2332], ["H", "4f", 0.2416, 0.5049, 0.428], ["H", "4f", 0.3194, 0.679, 0.0602], ["H", "4f", 0.4649, 0.6817, 0.5553], ["C", "4f", 0.2708, 0.0316, 0.9077], ["C", "4f", 0.3405, 0.5102, 0.7405], ["O", "2e", 0.0191, 0.25, 0.61], ["O", "2e", 0.48, 0.25, 0.5021], ["O", "2e", 0.6447, 0.25, 0.8716], ["O", "4f", 0.1309, 0.5352, 0.341], ["O", "4f", 0.243, 0.5399, 0.0208], ["O", "4f", 0.248, 0.1407, 0.9168], ["O", "4f", 0.3622, 0.6155, 0.7142], ["O", "4f", 0.3708, 0.0729, 0.6404]], "relaxed_in": "r²SCAN+U+rVV10 (U = 1.4 eV on Ti)", "starting_structure": "a measured one from the Crystallography Open Database"}, "ground_state": {"method": "r²SCAN+U+rVV10", "program": "dft", "energy_above_hull_meV_per_atom": 39, "magnetic_order": "ferromagnetic", "kind_of_order_is_decided_in_this_method": false}, "notes_on_the_results": {"notes": ["The second strongest line, at 1660 cm⁻¹, is 87% as strong as the strongest, so a small error could make them change places.", "The Born charges, as means over directions and each element's atoms, are 1.37 for Cs, 3.25 for Ti, 0.67 for H, 1.56 for C and −1.35 for O. A line's dipole needn't follow from the mean Born charges, since their principal values run from 0.24 to 1.77 for H, from 0.51 to 3.25 for C and from −2.95 to −0.53 for O.", "The remaining notes are on the crystal's structure and ground state.", "Its volume ends 6% smaller than in the measured structure from which it began. The calculation leaves out thermal and zero-point expansion.", "The magnetic order is undecided, since the lowest states are too close to rank with confidence.", "The gap depends on the order: in r²SCAN+U+rVV10 and on the same k-points, another state, with opposed spins and no net moment, has a gap that is 0.08 eV wider."]}, "run_times": {"this_property": ["r²SCAN+U+rVV10 finite-difference Γ-point phonons with their ground state (58 atoms, 36 k-points, spin-polarised): 68 min on 16 vCPUs (Intel Xeon).", "r²SCAN+U+rVV10 single point with Berry-phase polarisation, 93 runs (58 atoms, 60 k-points, spin-polarised): 36 s to 5.7 min each on 16 vCPUs (Intel Xeon), summing to 2.6 h.", "HSE06 single point (58 atoms, 12 k-points, spin-polarised): 5.8 min on 16 vCPUs (Intel Xeon).", "HSE06 DFPT permittivity and Born charges with their ground state (58 atoms, 12 k-points, further k-points of its own for the field's response, spin-polarised): 11 min on 32 vCPUs (Intel Xeon).", "Together these used 68 vCPU-hours."]}}